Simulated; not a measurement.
{"formula": "Pb5Zr3Ti2O15", "space_group": "R3m", "property": "elastic stiffness", "method": {"name": "r²SCAN, from the stresses under small strains with the atoms relaxed, at 0 K", "program": "dft", "known_error": "In our tests of r²SCAN on semiconductors and insulators without moments, the bulk modulus was typically 6% from the measured one (167 crystals), and the shear modulus 4%, mostly too high (57)."}, "notes": ["The values leave out spin–orbit coupling.", "The remaining notes are on the crystal's structure and ground state.", "In a wide-gap oxide of Ti, V, Nb, Ta, Mo or W, the gap in r²SCAN is typically 0 to 15% below the measured edge of absorption, by our tests.", "With spin–orbit coupling a gap in r²SCAN is usually too narrow, so it needn't be nearer the real one than the gap without."], "caution": "Some of these results are doubtful; see the notes after them.", "values": {"bulk_modulus_GPa": null, "shear_modulus_GPa": null, "young_modulus_GPa": null, "poisson_ratio": null, "elastically_stable": null, "elastic_constants_GPa": null, "density_g_per_cm3": 7.91}, "structure": {"cell": {"a": 5.77, "c": 35.955}, "sites": [["Pb", "3a", 0, 0, 0], ["Pb", "3a", 0, 0, 0.1932], ["Pb", "3a", 0, 0, 0.3977], ["Pb", "3a", 0, 0, 0.5971], ["Pb", "3a", 0, 0, 0.7919], ["Zr", "3a", 0, 0, 0.2868], ["Zr", "3a", 0, 0, 0.6895], ["Zr", "3a", 0, 0, 0.8849], ["Ti", "3a", 0, 0, 0.0899], ["Ti", "3a", 0, 0, 0.487], ["O", "9b", 0.1657, 0.8343, 0.511], ["O", "9b", 0.1689, 0.8311, 0.1141], ["O", "9b", 0.1742, 0.8258, 0.9124], ["O", "9b", 0.1749, 0.8251, 0.315], ["O", "9b", 0.177, 0.823, 0.7174]], "relaxed_in": "r²SCAN", "starting_structure": "a calculated one from the Materials Project"}, "ground_state": {"method": "r²SCAN", "program": "dft", "energy_above_hull_meV_per_atom": 38, "magnetic_order": "none"}, "notes_on_the_results": {"notes": ["A strain of about 1% moves atoms by up to 0.31 Å, too far for the stresses to be taken as linear in it, so there are no reliable elastic constants. The crystal is very soft along that motion, or unstable. Atoms of the site Pb5, counting that element's sites in the structure's order, move furthest, one of them roughly along [120], under the strain ε₁ = +1% (x along a and y in the plane of a and b).", "A linear fit to the stresses all the same gives, in GPa, C₁₁ = 187, C₁₂ = 125, C₁₃ = 63.1, C₃₃ = 189, C₄₄ = −42.7, C₁₄ = 54.3 (atoms relaxed under strains of about 1%, x along a and y in the plane of a and b). By those the crystal would be mechanically unstable, but such a fit can't show that it is. These numbers may be far off, and don't count as results.", "The remaining notes are on the crystal's structure and ground state.", "Another structure of this formula, one from the Materials Project in space group Cm, lies 7 meV per atom below the crystal."]}, "run_times": {"this_property": ["r²SCAN relaxation in a fixed cell for the elastic constants, 4 runs (25 atoms, 50 k-points): from 56 s (9 steps) to 61 s (10 steps) on 16 vCPUs (AMD EPYC), summing to 3.9 min."]}}